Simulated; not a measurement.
{"formula": "Mg2PdF8", "space_group": "C2/m", "property": "refractive index and optical absorption", "method": {"name": "r²SCAN by independent particles, moved to HSE06's gap, without excitons, local fields, phonons or spin–orbit coupling", "program": "dft", "known_error": "In our tests on 54 crystals with direct gaps over 1.2 eV, it missed the refractive index measured below the gap by 3% on average, while Abbe numbers were about a quarter too high, and absorption near the edge was often only half the measured."}, "notes": ["If this gap lies between the filled and the empty d levels of Pd, excitations within that shell can absorb light far below it.", "The onsets share the error of HSE06's gap. We have no test on such crystals, and in our tests on nine compounds of Pd, Pt or Ir without moments, none an oxide, fluoride or chloride, HSE06 missed the measured gap by 0.3 eV on average, either way.", "Coordinates of k are in the reciprocal axes of the conventional cell.", "The remaining notes are on the crystal's structure and ground state.", "In our tests on compounds of Rh, Ir, Pd, Pt or Au with oxygen or a halogen, the gap in r²SCAN was typically 30 to 50% narrower than HSE06's, which may itself be too wide."], "structure": {"cell": {"a": 9.241, "b": 6.746, "c": 4.086, "beta": 91.62}, "sites": [["Mg", "4i", 0.3802, 0, 0.2372], ["Pd", "2a", 0, 0, 0], ["F", "4i", 0.1707, 0, 0.2739], ["F", "4i", 0.4044, 0, 0.7397], ["F", "8j", 0.1004, 0.2038, 0.7707]], "relaxed_in": "r²SCAN", "starting_structure": "a calculated one from the Alexandria database"}, "values": {"refractive_index_at_long_wavelengths": 1.63, "electronic_permittivity": 2.67, "refractive_index_at_589_nm": 1.67, "refractive_index_at_589_nm_by_polarisation": {"perpendicular to the ab plane": 1.62, "along b": 1.68, "along a": 1.7}, "birefringence_at_long_wavelengths": 0.076, "birefringence_at_589_nm": 0.082, "abbe_number": 29, "onset_of_direct_absorption_at_1_per_μm_eV": 4.26, "onset_above_band_gap_eV": 0.12, "onset_of_direct_absorption_at_10_per_μm_eV": 5.31, "direct_absorption_at_589_nm_per_μm": 0, "efficiency_of_an_ideal_solar_cell_0.5_μm_thick_by_direct_absorption_percent": 0.0}, "ground_state": {"method": "r²SCAN", "program": "dft", "energy_above_hull_meV_per_atom": 70, "magnetic_order": "none"}, "notes_on_the_results": {"notes": ["Every transition is moved up by 1.74 eV, which makes the least direct gap 4.16 eV, as in HSE06. The band gap in HSE06 is 4.13 eV, and without phonons nothing is absorbed between the two.", "The transition across r²SCAN's least direct gap, at the zone-boundary point k = (0.5, 0.5, −0.5), is forbidden or nearly so: its Kane energy 2|p|²/m is under 0.01 eV. No transition at that point up to 3.0 eV higher has a mean Kane energy of 1 eV.", "The polarisations' onsets lie close together: their spread, from where one reaches 1 per μm to where all do, is 0.08 eV.", "Up to 11 eV, the mean ε₂, smoothed by 0.1 eV, has peaks of 0.48 at 4.6 eV, 2.0 at 5.5 eV, 2.4 at 6.7 eV and 6.4 at 7.8 eV."]}, "run_times": {"this_property": ["HSE06 single point with band energies (11 atoms, 80 k-points, bands at 5 k-points): 15 s on 16 vCPUs (AMD EPYC).", "r²SCAN single point with independent-particle optics (11 atoms, 120 k-points, 60-point k-mesh for the optics, 82 bands, k·p interpolation between the k-points): 24 s on 4 vCPUs (AMD EPYC).", "r²SCAN single point with independent-particle optics (11 atoms, 120 k-points, 1 k-point for the optics, 21 empty bands): 11 s on 4 vCPUs (AMD EPYC).", "Together these used 6.3 vCPU-minutes."]}}